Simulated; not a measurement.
{"formula": "Cs3Mo2O7Br", "space_group": "P6_3/mmc", "property": "relaxed structure and formation energy", "method": {"name": "r²SCAN", "program": "dft", "known_error": "On oxides and halides in our tests, it missed measured formation enthalpies by 0.07 eV per atom and volumes by 1% on average. Its competing phases and elements may have used one too. Put on one zero, their energies agreed within 0.13 meV per atom in nine of ten, but about one magnetic run in fifty ended in another state."}, "notes": ["A learned potential took the relaxation's first steps, and DFT finished it. No distortion of lower symmetry was looked for, except any that an order of spins or orbitals brings, so the crystal may be unstable against one.", "The hull is built from a list of measured and predicted phases of these elements, in the same method. Most of those were relaxed by a learned potential and then loosely by DFT, which in a few left the potential's cell as it was.", "In our tests the cohesive energies of 22 transition metals missed by 0.4 eV per atom on average, and a compound carries its elements' errors in proportion.", "A label such as Cs1 counts that element's sites, in the structure's order.", "The formation energy is relative to bcc Cs, bcc Mo, O₂ molecules and solid Br₂.", "Our list of phases has no other structure of this formula, so none was compared.", "In a wide-gap oxide of Ti, V, Nb, Ta, Mo or W, the gap in r²SCAN is typically 0 to 15% below the measured edge of absorption, by our tests."], "values": {"formation_energy_eV_per_atom": -2.227, "energy_above_hull_meV_per_atom": 0, "cohesive_energy_eV_per_atom": 4.88, "band_gap_eV": 3.37, "gap_is_direct": true, "least_direct_gap_eV": 3.37, "density_g_per_cm3": 4.37, "volume_Å3_per_atom": 22.88, "magnetic_order": "none", "dimensions_of_bonding": 3, "is_polar": false, "nearest_neighbours_Å": {"Mo–O": 1.74, "Cs–O": 3.14, "Cs–Br": 3.46}, "neighbours": {"Cs1": "9 O (6 at 3.25 and 3 at 3.71 Å) and 3 Br at 3.71 Å", "Cs2": "9 O (3 at 3.14 and 6 at 3.36 Å) and 1 Br at 3.46 Å", "Mo": "4 O (3 at 1.74 and 1 at 1.89 Å) [MoO₄ tetrahedron]", "O1": "2 Mo at 1.89 Å (180° apart) and 3 Cs at 3.71 Å", "O2": "1 Mo at 1.74 Å and 4 Cs (1 at 3.14, 1 at 3.25 and 2 at 3.36 Å)", "Br": "5 Cs (2 at 3.46 and 3 at 3.71 Å)"}, "shortest_distances_of_other_pairs_Å": {"Mo–Mo": 3.78, "Cs–Cs": 3.96}, "lowest_mixture_of_other_formulas": [{"formula": "Cs2Mo2O7", "space_group": "P-1", "share_of_atoms": 0.846, "formation_energy_eV_per_atom": -2.252, "structure_is_by_analogy": true}, {"formula": "CsBr", "space_group": "Pm-3m", "share_of_atoms": 0.154, "formation_energy_eV_per_atom": -2.027, "structure_is_from": "the Materials Project"}], "energy_above_that_mixture_meV_per_atom": -10}, "measured": ["Measured at an unlisted temperature: a = 6.399 Å and c = 16.487 Å (Pakhomova and Krivovichev, Acta Crystallographica E, 2009; COD 2224480). The relaxed volume is 1.7% larger. In the measured cell, the relaxed fractional coordinates put every atom within 0.01 Å of its measured place.", "Measured: volume 22.49 Å³/atom (293 K, diffraction)."], "structure": {"cell": {"a": 6.428, "c": 16.622}, "sites": [["Cs", "2c", "1/3", "2/3", 0.25], ["Cs", "4f", "1/3", "2/3", 0.5419], ["Mo", "4e", 0, 0, 0.1363], ["O", "2b", 0, 0, 0.25], ["O", "12k", 0.1462, 0.2924, 0.0997], ["Br", "2d", "1/3", "2/3", 0.75]], "relaxed_in": "r²SCAN", "before_relaxation": {"source": "a measured one from the Crystallography Open Database", "space_group": "P6_3/mmc", "cell": {"a": 6.399, "c": 16.487}, "sites": [["Cs", "2c", "1/3", "2/3", 0.25], ["Cs", "4f", "1/3", "2/3", 0.5422], ["Mo", "4e", 0, 0, 0.1362], ["O", "2b", 0, 0, 0.25], ["O", "12k", 0.1457, 0.2914, 0.0994], ["Br", "2d", "1/3", "2/3", 0.75]]}}, "notes_on_the_results": {"notes": ["Through its 4 O, Mo shares a corner with 1 Mo (Mo–O–Mo 180°). That count leaves out Cs and Br.", "The relaxed crystal is itself among the listed phases, one from the Materials Project, and the Materials Project or the COD lists a sample in its space group.", "No moments survive from a start with parallel spins.", "The band gap is direct, at M. The conduction bands are as low at a point near k = (0.29, 0, 0), to within 0.01 eV. Here k is in the reciprocal axes of the conventional cell."]}, "run_times": {"relaxation_and_ground_state": ["r²SCAN single point, 2 runs (26 atoms): 26 s (108 k-points) and 28 s (32 k-points, spin-polarised) on 4 vCPUs (AMD EPYC).", "r²SCAN relaxation (26 atoms, 32 k-points, 6 steps): 15 s on 16 vCPUs (AMD EPYC).", "r²SCAN single point with band energies, 2 runs (26 atoms, 32 k-points): 15 s (bands at 26 k-points) and 21 s (bands at 41 k-points) on 16 vCPUs (AMD EPYC).", "Together these used 17 vCPU-minutes."]}}